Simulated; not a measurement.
{"formula": "Ti5Al2", "space_group": "C2/m", "property": "relaxed structure and formation energy", "method": {"name": "r²SCAN", "program": "dft", "known_error": "On alloys and other crystals with few anions or none in our tests, it missed measured formation enthalpies by 0.05 eV per atom and volumes by 1.5% on average. Its competing phases and elements may have used any of our builds. Put on one zero, their energies agreed within 0.13 meV per atom in nine of ten, but about one magnetic run in fifty ended in another state."}, "notes": ["A learned potential took the relaxation's first steps, and DFT finished it. No distortion of lower symmetry was looked for, except any that an order of spins or orbitals brings, so the crystal may be unstable against one.", "The hull is built from a list of measured and predicted phases of these elements, in the same method. Most of those were relaxed by a learned potential and then loosely by DFT, which in a few left the potential's cell as it was.", "In our tests the cohesive energies of 22 transition metals missed by 0.4 eV per atom on average, and a compound carries its elements' errors in proportion.", "The states at the Fermi level are averaged over about 0.1 eV.", "A label such as Ti1 counts that element's sites, in the structure's order.", "The formation energy is relative to ω-Ti (lower in r²SCAN than its usual form) and fcc Al.", "Our list of phases has no other structure of this formula, so none was compared."], "caution": "Some of these results are doubtful; see the notes after them.", "values": {"formation_energy_eV_per_atom": -0.278, "energy_above_hull_meV_per_atom": 39, "cohesive_energy_eV_per_atom": 4.65, "band_gap_eV": 0.0, "states_at_fermi_level_per_eV_per_atom": 0.69, "unenhanced_sommerfeld_coefficient_mJ_per_K2_per_mol_of_atoms": 1.62, "density_g_per_cm3": 4.16, "volume_Å3_per_atom": 16.71, "magnetic_order": "antiferromagnetic", "kind_of_order_is_decided_in_this_method": true, "net_moment_μB_per_formula_unit": 0.0, "dimensions_of_bonding": 3, "is_polar": false, "nearest_neighbours_Å": {"Ti–Ti": 2.79, "Ti–Al": 2.82}, "neighbours": {"Ti1": "4 Al at 2.82 Å and 8 Ti (4 at 2.90, 2 at 2.91 and 2 at 2.93 Å) [cuboctahedron]", "Ti2": "7 Ti at 2.81 to 2.98 Å and 5 Al (2 at 2.82, 2 at 2.88 and 1 at 2.91 Å) [cuboctahedron]", "Ti3": "8 Ti at 2.79 to 2.93 Å and 4 Al (2 at 2.85, 1 at 2.96 and 1 at 2.98 Å) [cuboctahedron]", "Al": "11 Ti at 2.82 to 2.98 Å and 1 Al at 2.92 Å [cuboctahedron]"}, "lowest_mixture_of_other_formulas": [{"formula": "Ti3Al", "space_group": "P6_3/mmc", "share_of_atoms": 0.857, "formation_energy_eV_per_atom": -0.296, "structure_is_from": "the Materials Project"}, {"formula": "TiAl", "space_group": "P4/mmm", "share_of_atoms": 0.143, "formation_energy_eV_per_atom": -0.444, "structure_is_from": "the Materials Project"}], "energy_above_that_mixture_meV_per_atom": 39}, "structure": {"cell": {"a": 9.408, "b": 3.876, "c": 6.457, "beta": 96.61}, "sites": [["Ti", "2a", 0, 0, 0], ["Ti", "4i", 0.1445, 0, 0.4264], ["Ti", "4i", 0.2819, 0, 0.8568], ["Al", "4i", 0.4284, 0, 0.2874]], "relaxed_in": "r²SCAN", "before_relaxation": {"source": "a calculated one from the Alexandria database", "space_group": "C2/m", "cell": {"a": 9.358, "b": 3.885, "c": 6.442, "beta": 96.65}, "sites": [["Ti", "2a", 0, 0, 0], ["Ti", "4i", 0.1442, 0, 0.4266], ["Ti", "4i", 0.2824, 0, 0.858], ["Al", "4i", 0.4284, 0, 0.2867]]}}, "notes_on_the_results": {"notes": ["The relaxed crystal is itself among the listed phases, one from Alexandria.", "DFT often gives a metal weak moments that the real one lacks, so this one's may not be real.", "In its magnetic order, a distortion strains the crystal by up to 0.3%, which is averaged out in the structure that is given."]}, "run_times": {"relaxation_and_ground_state": ["The learned potential PET-MAD, first guess at the structure, which DFT may not use (7 atoms): 10 s on 4 vCPUs (AMD EPYC).", "r²SCAN single point, 3 runs (7 atoms): from 11 s (400 k-points, light settings) to 2.1 min (960 k-points, spin-polarised) on 4 vCPUs, summing to 2.5 min.", "r²SCAN single point, 18 runs (spin-polarised): from 8 s (7 atoms, 400 k-points, light settings) to 35 s (14 atoms, 480 k-points) on 16 vCPUs (AMD EPYC), summing to 5.0 min.", "r²SCAN relaxation (7 atoms, 360 k-points, spin-polarised, 6 steps): 4 s on one H100 GPU.", "r²SCAN relaxation (14 atoms, 200 k-points, spin-polarised, 5 steps): 31 s on 16 vCPUs (AMD EPYC).", "r²SCAN single point with band energies (14 atoms, 480 k-points, bands at 544 k-points, spin-polarised): 77 s on 16 vCPUs (AMD EPYC).", "Together these used 2.0 vCPU-hours and 4 s of an H100."]}}